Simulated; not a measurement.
{"formula": "KCdZn2(BO3)2F", "space_group": "P-31c", "property": "surface energy and band edges", "of": {"face": "(0 0 0 1)", "termination": "half a plane of KF, with Zn at 2.02 Å beneath it as cut"}, "method": {"name": "r²SCAN on a slab, with HSE06 for the band edges that are marked so", "program": "dft", "known_error": "In our tests on ten faces, ionisation energies were on average 0.4 eV off in HSE06 and 0.8 in r²SCAN, and up to 1.1 and 1.7 too low (MgO), and seven faces' affinities 0.3 and 0.4 eV off on average, and up to 0.9 and 1.2; the surface energy is untested."}, "notes": ["The cut leaves half of one plane on each side, and a face that ends in a whole plane can have very different values.", "The cut breaks 13.7 K–O (2.94 Å), 4.6 K–F (2.90 Å) and 4.6 Zn–F (2.01 Å) bonds per nm², for the two new faces together.", "The slab is bare and stoichiometric. A learned potential (PET-OMat) chose its cut and starting positions, from which r²SCAN relaxed it, with its middle held. A reconstruction may have been missed.", "The remaining notes are on the crystal's structure and ground state.", "The gap in r²SCAN is typically 20 to 30% too narrow, by our tests."], "values": {"surface_energy_J_per_m2": 0.46, "ionisation_energy_eV": 5.34, "electron_affinity_eV": 1.95, "ionisation_energy_hse06_eV": 6.2, "electron_affinity_hse06_eV": 1.56, "gap_at_face_eV": 3.39, "tensile_surface_stress_averaged_over_directions_N_per_m": 0.1, "outer_atoms_move_out_from_slab_middle_A": {"F": 0.06, "K": -0.14}}, "structure": {"cell": {"a": 5.026, "c": 15.094}, "sites": [["K", "2a", 0, 0, 0.25], ["Cd", "2b", 0, 0, 0], ["Zn", "4f", "1/3", "2/3", 0.1165], ["B", "4f", "1/3", "2/3", 0.5953], ["O", "12i", 0.0671, 0.3856, 0.5956], ["F", "2c", "1/3", "2/3", 0.25]], "relaxed_in": "r²SCAN", "starting_structure": "a measured one from the Crystallography Open Database", "slab": {"atoms": 104, "thickness_A": 30.2, "surface_cell": {"a": 5.03, "b": 8.7, "gamma": 90.0}}}, "ground_state": {"method": "r²SCAN", "program": "dft", "energy_above_hull_meV_per_atom": 0, "magnetic_order": "none"}, "notes_on_the_results": {"notes": ["Another cut of this face gives 0.4 J/m², as the mean of its two sides."]}, "run_times": {"this_property": ["The learned potential PET-OMat, first guess at the structure, which DFT may not use (26 atoms): 8 s on 4 vCPUs (Intel Xeon).", "The learned potential PET-OMat, screening and relaxations of candidate slabs, 5 runs: from 7 s (at most 128 atoms) to 15 min (at most 200 atoms, 8 faces) on 16 vCPUs (AMD EPYC), summing to 32 min.", "r²SCAN single point, 11 runs: from 9 s (52 atoms, 16 k-points, cell with vacuum) to 1.8 min (130 atoms, 6 k-points, cell with vacuum) on 16 vCPUs, summing to 7.8 min.", "r²SCAN single point, 6 runs: from 12 s (26 atoms, 32 k-points) to 37 s (52 atoms, 6 k-points, cell with vacuum) on 4 vCPUs, summing to 2.2 min.", "r²SCAN relaxation in a fixed cell, 8 runs (cell with vacuum): from 8 s (26 atoms, 16 k-points, 5 steps) to 99 s (182 atoms, 4 k-points, 7 steps) on 16 vCPUs, summing to 6.3 min.", "r²SCAN single point with band energies, 4 runs (cell with vacuum): from 27 s (52 atoms, 16 k-points, bands at 14 k-points) to 2.8 min (104 atoms, 12 k-points, bands at 22 k-points) on 16 vCPUs, summing to 7.3 min.", "r²SCAN single point with band energies (26 atoms, 32 k-points, bands at 1 k-point): 12 s on 4 vCPUs (Intel Xeon).", "HSE06 single point with band energies (26 atoms, 32 k-points, bands at 1 k-point): 36 s on 16 vCPUs (AMD EPYC).", "HSE06 single point, 4 runs (cell with vacuum): from 43 s (26 atoms, 9 k-points) to 2.7 min (130 atoms, 2 k-points) on 16 vCPUs, summing to 5.7 min.", "Together these used 16 vCPU-hours.", "These runs were for 4 cuts of its faces together."]}}